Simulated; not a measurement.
{"formula": "V3Au", "space_group": "Cmmm", "property": "magnetic ordering temperature, exchange couplings and magnons", "method": {"name": "r²SCAN linear response, with a classical Monte Carlo", "program": "The DFT code and UppASD 6.0.2"}, "notes": ["The spins are turned slightly, with all the electrons free to relax, and the energy is mapped on E = −Σ J e·e over pairs of unit vectors, so a positive J favours parallel spins.", "The model leaves out anisotropy, which can hold a collinear order against a small gain.", "The Curie–Weiss temperature is much rougher than an ordering temperature, and can have the wrong sign where couplings compete.", "A coupling's neighbours are the number of such pairs that an atom of its first site has, on average.", "An element's sites are numbered as they come in the structure.", "The values leave out spin–orbit coupling.", "The remaining notes are on the crystal's structure and ground state.", "r²SCAN can give a metal moments that are too large, or that the real one lacks, and can choose the wrong order."], "caution": "Some of these results are doubtful; see the notes after them.", "values": {"neel_temperature_K": null, "mean_field_temperature_K": null, "curie_weiss_temperature_K": -653, "model_keeps_the_order": false, "magnon_bandwidth_meV": null, "mean_spins_with_what_they_induce_μB": {"V2": 1.08}, "chief_couplings": [{"pair": "V2–V2", "distance_Å": 2.68, "neighbours": 2, "spins": "opposed", "J_meV": -30.2}, {"pair": "V2–V2", "distance_Å": 2.68, "neighbours": 2, "spins": "parallel", "J_meV": -21.9}, {"pair": "V2–V2", "distance_Å": 3.2, "neighbours": 2, "spins": "opposed", "J_meV": -18.3}, {"pair": "V2–V2", "distance_Å": 3.98, "neighbours": 1, "spins": "parallel", "J_meV": 19.4}, {"pair": "V2–V2", "distance_Å": 4.52, "neighbours": 1, "spins": "parallel", "J_meV": -7.1}, {"pair": "V2–V2", "distance_Å": 4.79, "neighbours": 2, "spins": "opposed", "J_meV": 3.3}, {"pair": "V2–V2", "distance_Å": 4.79, "neighbours": 2, "spins": "parallel", "J_meV": 2.4}, {"pair": "V2–V2", "distance_Å": 5.25, "neighbours": 8, "spins": "half opposed", "J_meV": {"from": -4.9, "to": 4.5}}, {"pair": "V2–V2", "distance_Å": 5.35, "neighbours": 2, "spins": "parallel", "J_meV": -4.2}, {"pair": "V2–V2", "distance_Å": 5.35, "neighbours": 2, "spins": "parallel", "J_meV": -2.5}]}, "structure": {"cell": {"a": 3.197, "b": 4.293, "c": 8.499}, "sites": [["V", "2a", 0, 0, 0], ["V", "4l", 0, 0.5, 0.234], ["Au", "2d", 0, 0, 0.5]], "relaxed_in": "r²SCAN", "starting_structure": "a guess, made by putting other elements into another crystal's structure, and relaxing or resizing it with learned potentials"}, "ground_state": {"method": "r²SCAN", "program": "dft", "energy_above_hull_meV_per_atom": 108, "magnetic_order": "antiferromagnetic"}, "notes_on_the_results": {"notes": ["The state that began with all its spins parallel has moments of quite other sizes, and lies 20 meV per spin above this order in r²SCAN, which is far less than in the model. So its spins don't follow the model, and none of these values can be relied on.", "In this calculation it is a metal.", "All of one atom's couplings add up to: V2 +72.4 meV. In such a sum each counts as positive where it favours this order. The model fades them out between 12 and 24 Å, and each sum is of the faded ones, though the chief couplings are given whole. Pairs that the crystal's symmetry relates have different couplings in this order, which no Heisenberg model on a rigid lattice would give. One cause may be that the order strains the cell, so that the pairs' lengths differ from those listed by up to 0.03 Å. The couplings are therefore averaged, and then add up to: V2 +37.2 meV. In the model, parallel spins lie 103 meV per spin above this order, with the structure held.", "Cooled in UppASD, the model ends in a spiral or canted state, 28 meV per spin below this order. That gain is 60.4% of the cooled state's energy. In that state the V2–V2 pairs at 2.68 Å that are parallel in this order have a mean cosine of −0.60, and the V2–V2 pairs at 2.68 Å that are opposed in this order have a mean cosine of −0.20. That is for the averaged couplings. With those that were calculated, a small turn lowers this order's energy markedly, so a canted state or another order may lie lower.", "In a classical Monte Carlo (UppASD) the cooled state orders at 179 K, against 363 K in mean field. Since that state isn't the collinear order that was calculated, neither of its temperatures is given as a value. Couplings from small turns may not hold so far from the calculated order, so they suggest only that turning some spins would lower it. Moments this small change their size as they turn, which the model leaves out, so the temperatures may be wrong by a factor of two or more.", "The response is on a k-mesh of 850 points, with a smearing of 0.1 eV.", "A metal's distant couplings converge slowly. In our test on 142 metals of up to 16 atoms, by the force theorem, a k-mesh 1.5 times as fine, with the couplings faded out by 36 Å, changed the mean-field temperature by a median 1%. It changed those stiffnesses and magnon speeds that we would give as values by a median 3%, and one in ten by over 14%, and it reversed the order's stability against small turns in 9 of the metals.", "The remaining notes are on the crystal's structure and ground state.", "The crystal lies 108 meV per atom above another structure of this formula, one from the Materials Project in space group Pm-3n.", "In its magnetic order, a distortion strains the crystal by up to 0.5%, which is averaged out in the structure that is given."]}, "run_times": {"this_property": ["r²SCAN single point (8 atoms, 128 k-points, spin-polarised, light settings): 22 s on 4 vCPUs (Intel Xeon).", "r²SCAN single point with exchange couplings (8 atoms, 850 k-points, spin-polarised): 27 min on 16 vCPUs (Intel Xeon).", "UppASD, classical Heisenberg Monte Carlo temperature scan with the model's ground state (4 spins and 3,964 couplings per cell, supercells of some thousands of spins): 14 min on 4 vCPUs (Intel Xeon).", "Together these used 8.0 vCPU-hours."]}}